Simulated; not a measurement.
{"formula": "CdGeP2", "space_group": "I-42d", "property": "elastic stiffness", "method": {"name": "r²SCAN, from the stresses under strains of about 1% with the atoms relaxed, at 0 K", "program": "dft", "known_error": "In our tests of r²SCAN on semiconductors and insulators without moments, the bulk modulus was typically 6% from the measured one (167 crystals), and the shear modulus 4%, mostly too high (57)."}, "notes": ["The constants are the independent ones, in Voigt's notation, with x along a and y in the plane of a and b.", "The first three moduli are a polycrystal's, as Hill's means of Reuss's and Voigt's bounds, and they give the sound speeds and the Debye temperature. The hydrostatic bulk modulus is a single crystal's, in the limit of zero pressure. The minimum conductivity is Cahill's estimate of what vibrations alone would carry in the same solid fully disordered, at high temperature, and isn't the crystal's.", "An elastically stable crystal can still have unstable vibrations.", "The remaining notes are on the crystal's structure and ground state.", "The gap in r²SCAN is typically 20 to 30% too narrow, by our tests."], "values": {"bulk_modulus_GPa": 74.1, "shear_modulus_GPa": 38.9, "young_modulus_GPa": 99.4, "poisson_ratio": 0.28, "elastically_stable": true, "elastic_constants_GPa": {"C11": 113, "C12": 54.0, "C13": 58.3, "C33": 100, "C44": 52.6, "C66": 50.2}, "density_g_per_cm3": 4.57, "hydrostatic_bulk_modulus_GPa": 74.1, "bulk_modulus_bounds_GPa": [74.1, 74.1], "shear_modulus_bounds_GPa": [36.5, 41.4], "universal_anisotropy_index": 0.68, "bulk_over_shear_modulus": 1.9, "young_moduli_along_x_y_z_GPa": [73.7, 73.7, 59.4], "linear_compressibilities_along_x_y_z_per_TPa": [4.23, 4.23, 5.06], "longitudinal_sound_speed_km_per_s": 5.25, "transverse_sound_speed_km_per_s": 2.92, "mean_sound_speed_km_per_s": 3.25, "debye_temperature_K": 343, "minimum_lattice_thermal_conductivity_W_per_m_K": 0.78}, "measured": ["The measured Debye temperature is 340 K (quoted by Toher et al., arXiv:1407.7789, 2014).", "Measured: Debye temperature 340 K (chalcopyrite).", "Measured: Debye temperature 340 K (chalcopyrite, calorimetric, 0 K value, low-temperature specific heat).", "Measured: density 4.48 g/cm³ (chalcopyrite)."], "structure": {"cell": {"a": 5.76, "c": 10.828}, "sites": [["Cd", "4a", 0, 0, 0], ["Ge", "4b", 0, 0, 0.5], ["P", "8d", 0.2834, 0.25, 0.125]], "relaxed_in": "r²SCAN", "starting_structure": "a measured one from the Crystallography Open Database"}, "ground_state": {"method": "r²SCAN", "program": "dft", "energy_above_hull_meV_per_atom": 0, "magnetic_order": "none"}, "run_times": {"this_property": ["r²SCAN relaxation in a fixed cell for the elastic constants, 2 runs (8 atoms, 5×5×5 k-mesh, 5 steps): 36 to 40 s each on 16 vCPUs (Intel Xeon).", "r²SCAN relaxation in a fixed cell for the elastic constants, 2 runs (8 atoms, 5×5×5 k-mesh, 5 steps): 41 to 42 s each on 4 vCPUs (AMD EPYC).", "Together these used 26 vCPU-minutes."]}}